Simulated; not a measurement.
{"material": "amorphous Al₅₈Zr₃₅Hf₇ oxide", "nominal_atomic_percent": {"Al": 21.4, "Hf": 2.58, "O": 63.1, "Zr": 12.92}, "how_its_cells_were_made": "The learned potential PET-MAD-S 1.6 cooled 6 melts of about 101 atoms (starting temperature 3400 to 4200 K) at 74 to 93 K/ps, with its pressure corrected to DFT's, to 45% of their starting temperature, and then to 300 K in a few ps. VASP, in r²SCAN+rVV10 without spin, then relaxed each glass's atoms and volume at 0 K. Springs kept the hot anions from pairing. So fast a quench leaves more disorder than a real glass has, and the composition may really crystallise or unmix.", "cell": "Number 1 of 6. One cell's values scatter about the glass's.", "atoms_in_the_cell": {"Al": 22, "Hf": 3, "O": 65, "Zr": 13}, "structure": {"method": "A learned potential's quench, last relaxed in r²SCAN+rVV10 by our DFT code.", "cubic_cell_side_angstrom": 10.544, "positions_angstrom": {"Al": [[6.12, 6.54, 0.52], [8.31, 5.21, 9.92], [6.03, 3.55, 10.33], [3.13, 9.81, 2.03], [7.05, 8.69, 4.78], [10.45, 4.15, 5.84], [3.86, 4.31, 2.09], [3.03, 1.15, 6.95], [5.99, 3.7, 4.42], [5.79, 1.68, 8.44], [5.12, 9.8, 6.89], [4.79, 1.36, 1.25], [6.83, 6.19, 5.8], [5.41, 9.34, 10.21], [7.77, 8.79, 2.13], [7.29, 0.66, 0.6], [4.26, 6.86, 7.79], [3.58, 1.59, 4.3], [0.75, 2.54, 8.23], [8.74, 2.6, 3.6], [6.33, 0.67, 3.68], [8.75, 2.22, 9.01]], "Hf": [[9.84, 7.29, 4.9], [10.32, 10.33, 3.7], [4.39, 7.17, 3.32]], "O": [[3.84, 0.83, 2.67], [5.96, 9.34, 8.52], [6.06, 6.86, 7.35], [1.44, 1.08, 4.17], [10.13, 6.67, 2.93], [4.59, 0.73, 7.71], [5.92, 7.29, 4.64], [2.43, 2.09, 8.41], [9.97, 10.29, 5.67], [1.02, 3.9, 7.18], [1.82, 10.38, 6.91], [7.73, 3.57, 9.54], [6.02, 1.45, 10.19], [3.63, 8.99, 3.61], [5.15, 3.26, 8.76], [8.05, 7.71, 6.13], [0.63, 10.35, 9.54], [9.42, 2.82, 5.29], [9.5, 9.35, 1.68], [3.05, 3.15, 3.37], [4.4, 5.58, 9.25], [7.44, 6.76, 9.72], [8.65, 8.76, 3.92], [9.81, 7.85, 8.49], [3.73, 0.19, 5.47], [8.55, 9.91, 7.76], [0.85, 8.0, 6.45], [10.43, 2.77, 9.76], [1.34, 10.15, 1.83], [7.33, 3.65, 3.29], [4.21, 10.31, 0.55], [2.72, 8.02, 1.55], [2.93, 6.66, 4.51], [5.4, 2.02, 4.41], [10.13, 5.81, 6.3], [8.76, 1.09, 10.42], [3.47, 5.48, 6.83], [0.87, 6.77, 0.16], [6.54, 10.07, 5.82], [4.92, 7.73, 10.47], [6.44, 9.49, 3.23], [4.57, 5.98, 1.57], [2.59, 7.28, 8.65], [6.76, 4.89, 0.72], [1.3, 2.52, 1.17], [9.81, 3.86, 2.8], [3.3, 2.74, 6.0], [8.24, 5.95, 4.5], [6.47, 1.26, 2.01], [1.93, 4.83, 9.4], [2.29, 4.96, 1.49], [9.91, 1.59, 7.68], [6.31, 4.53, 5.87], [6.99, 9.49, 0.55], [1.12, 4.35, 4.56], [4.71, 4.81, 3.72], [9.85, 5.19, 9.0], [7.39, 1.75, 7.8], [9.32, 5.28, 0.82], [7.17, 7.13, 1.93], [9.84, 1.43, 2.58], [4.03, 8.39, 6.71], [7.98, 1.07, 4.24], [0.85, 8.62, 3.94], [4.65, 3.14, 0.99]], "Zr": [[7.65, 8.08, 8.15], [0.56, 4.48, 0.35], [3.03, 4.65, 5.03], [0.63, 6.38, 8.11], [8.43, 0.91, 6.28], [0.6, 7.98, 1.74], [0.06, 9.64, 7.74], [8.31, 5.37, 2.56], [1.01, 2.78, 3.14], [0.18, 0.86, 0.56], [3.37, 4.01, 8.22], [2.5, 8.96, 5.44], [3.03, 6.56, 0.02]]}}, "density": {"method": "The volume that VASP's r²SCAN+rVV10 gave after the learned potential's quench.", "known_error": "It was 4% from the measured density (root mean square) in 45 oxide glasses and dense films.", "g_per_cm3": 4.75}, "thermal_conductivity": {"method": "Calculated by the harmonic theory of Allen and Feldman, in r²SCAN+rVV10 without spin, by our plane-wave PAW DFT code. That relaxed the cell's atoms again at its volume, to 0.003 eV/Å, and found its force constants by perturbation theory, at 500 eV and Γ. They were interpolated to 4×4×4 wavevectors, with the long-ranged forces of the Born charges. A mode's diffusivity sums its couplings to the others by the heat flux, and we gave that sum's delta function a Gaussian's standard deviation of 1.3 meV, which is four spacings of the lower half of the modes. The modes have Bose–Einstein statistics, and the structure is frozen at every temperature. Anharmonicity, the long free paths of sound waves, any electrons' heat and a film's interfaces are left out.", "known_error": "It usually reads low, and it failed its check on films. For about 55 bulk oxide glasses at room temperature, it gave a median 0.8 of the measured value, and 0.65 to 1.1 for eight in ten. About a quarter of those were measured as diffusivities, which we multiplied by our own heat capacities. For 19 oxide and nitride films the median was 0.8 too, but that range was 0.5 to 1.6, and it predicted the changes between one laboratory's films no better than assuming none. In–Zn and In–Ga–Zn oxides read 0.45 to 0.75, and no oxide of Hf or Zr could be checked. Other temperatures are nearly unchecked, and the cold values can be much lower still, as Si₃N₄'s was at 100 K.", "at_300_k_w_per_m_k": 1.13, "along_x_y_and_z_at_300_k_w_per_m_k": [1.16, 1.12, 1.12], "by_temperature_w_per_m_k": {"100 K": 0.465, "150 K": 0.705, "200 K": 0.892, "250 K": 1.03, "300 K": 1.13, "400 K": 1.26, "500 K": 1.34, "600 K": 1.38}}, "dielectric_response": {"method": "Perturbation theory in r²SCAN+rVV10 by our DFT code, on a shifted 2×2×2 mesh, with the ions' part from the harmonic modes at Γ. One soft mode can dominate that part in a cell.", "known_error": "These weren't themselves checked against measurements. In 356 oxide cells both constants were a median 2% above those of a method in VASP, whose static constant erred by about 25% against measured oxides. That one was 1.6 to 1.8 times too high for five of nine films with much La or Zr, and only 0.4 to 0.6 of the four highest measured constants, those of Nb₂O₅, SrTa₂O₆, LaLuO₃ and a bismuth borate.", "electronic_dielectric_constant": 3.71, "static_dielectric_constant": 16.2, "mean_born_charges_e": {"Al": 2.95, "Hf": 4.62, "O": -2.17, "Zr": 4.79}}, "run_times": ["r²SCAN+rVV10 relaxation, perturbation theory with a field and Allen–Feldman sums in our DFT code (103 atoms): 500 s on 16 vCPUs (AMD EPYC)."]}